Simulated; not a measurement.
{"formula": "HgGeS", "space_group": "Pmmn", "property": "optical response and colour of a metal", "method": {"name": "r²SCAN+rVV10", "program": "dft", "known_error": "In our tests on 21 metals, its reflectance near 633 nm missed the measured one by 4 percentage points in the median, but by 19 to 28 in copper, TiN and AuAl₂, and in an earlier test by 38 in VN."}, "notes": ["The spectrum is that of independent particles, without local fields or spin–orbit coupling. The free electrons' damping isn't calculated, but taken as 0.1 eV. The transitions between bands are smeared by 0.1 eV, and their lifetimes, which would smooth peaks and dips, are left out.", "A reflectance is a flat surface's at normal incidence, and the colour is that of its mirror reflection in daylight. They and ε are means over polarisations. The film is free-standing and has that mean ε, and the sunlight is AM1.5G. The sphere is far smaller than the wavelength, and a value for a range is a mean over photon energy."], "caution": "Some of these results are doubtful; see the notes after them.", "structure": {"origin_choice": 2, "cell": {"a": 3.516, "b": 5.369, "c": 7.551}, "sites": [["Hg", "2a", 0.25, 0.25, 0.0412], ["Ge", "2b", 0.25, 0.75, 0.6125], ["S", "2a", 0.25, 0.25, 0.6069]], "relaxed_in": "r²SCAN+rVV10", "starting_structure": "a calculated one from the Alexandria database"}, "values": {"unscreened_plasma_energy_of_free_electrons_eV": null, "polarisation_of_plasmon_and_onset": "none, as they are those of the mean ε", "lowest_plasmon_eV": null, "interband_onset_eV": 0.85, "reflectance_percent": {"450 nm": 56, "550 nm": 53, "633 nm": 51, "650 nm": 50}, "permittivity_at_633_nm": {"ε1": 23, "ε2": 21}, "interband_ε2": {"0.5 eV": 0.01, "0.75 eV": 0.05, "1 eV": 6.0, "1.25 eV": 8.6, "1.5 eV": 7.4, "2 eV": 22, "3 eV": 15, "5 eV": 8.1}, "colour_CIELAB": {"L*": 78, "a*": -2, "b*": -3, "C*": 3}, "sunlight_absorbed_by_an_opaque_piece_percent": 52, "daylight_through_a_10_nm_film_percent": 15, "width_of_hyperbolic_range_eV": 0.0, "absorption_of_a_small_sphere_in_water_um2_per_um3": {"400 to 700 nm": 9.3, "700 to 1350 nm": 1.4}, "mean_interband_ε2_from_800_to_2500_nm": 4.7}, "ground_state": {"method": "r²SCAN+rVV10", "program": "dft", "energy_above_hull_meV_per_atom": 83, "magnetic_order": "none"}, "notes_on_the_results": {"notes": ["In this method it is a semimetal, whose few free carriers depend on how the Fermi level is smeared. Their plasma energy comes out about 1.1 eV (1.3 along a, 1.0 along b and 1.0 along c), which is too rough to count as a value, and the plasmon gets none either.", "Up to 8 eV, the mean ε₂ of the transitions between bands has local peaks of 11 at 1.2 eV and 33 at 2.4 eV. It first reaches 1 at 0.85 eV.", "At 633 nm, by axis, ε is 25 + 15i along a, 25 + 32i along b and 19 + 16i along c. Depending on the polarisation, it reflects 49% along a, 57% along b and 46% along c, a contrast of 10 points by the unrounded values.", "The absorption of a small sphere of it in water has no strong, clear peak between 0.5 and 5 eV, but rises to 75 μm² per μm³ by 5 eV. The sphere's plasmon needs ε₁ near −3.5 and a small ε₂.", "From 2.46 eV to 4.95 eV, ε₁ is negative for one polarisation and positive for another. But to count as hyperbolic it has to be larger in size than ε₂ in both, and no such range is 0.05 eV wide. Within that stretch it comes nearest at 2.59 eV, where ε is 1.7 + 22i along a, −15 + 38i along b and 7.4 + 19i along c.", "The remaining notes are on the crystal's structure and ground state.", "The crystal's relaxation began in space group P2_1/m with 6 atoms in the primitive cell, and ended within 0.03 Å of the higher symmetry of space group Pmmn."]}, "run_times": {"this_property": ["r²SCAN+rVV10 single point with independent-particle optics (6 atoms, 384 k-points, 41 empty bands): 25 min on 4 vCPUs (AMD EPYC)."]}}